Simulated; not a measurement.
{"formula": "Ba2ZnSn", "space_group": "Fm-3m", "property": "Bader charges", "method": {"name": "r²SCAN, with Bader's analysis of the density", "program": "our DFT code", "known_error": "In our tests on over 100 crystals, our DFT code's and VASP's mean charges of an element differed by 0.01 e in the median, and by about 0.3 e at most, in perchlorates, where our DFT code's match a calculation with all the electrons."}, "notes": ["A Bader charge is not an oxidation state: in a salt it's usually smaller, and in an alloy it also counts how the atoms share the space.", "Our own script averages the atoms' charges, and gives any maximum of the density on a bond between two like atoms of a non-metal or metalloid to those atoms.", "Electrons between the atoms, as in an electride, count as an atom's unless the density has a maximum there.", "The values leave out spin–orbit coupling."], "caution": "The crystal's structure or ground state is in some doubt; see the notes after the results.", "structure": {"cell": {"a": 8.376}, "sites": [["Ba", "8c", 0.25, 0.25, 0.25], ["Zn", "4a", 0, 0, 0], ["Sn", "4b", 0.5, 0.5, 0.5]], "relaxed_in": "r²SCAN", "starting_structure": "a calculated one from the Alexandria database"}, "values": {"mean_charges_e": {"Ba": 1.17, "Zn": -0.59, "Sn": -1.75}, "mean_basin_volumes_Å3": {"Ba": 30.7, "Zn": 34.2, "Sn": 51.2}}, "ground_state": {"method": "r²SCAN", "program": "our DFT code", "energy_above_hull_meV_per_atom": 98, "magnetic_order": "none"}, "notes_on_the_results": {"notes": ["The remaining notes are on the crystal's structure and ground state.", "The ground state's bands, in r²SCAN, touch or overlap only slightly, and that functional can close a real gap."]}, "run_times": {"this_property": ["Our DFT code, r²SCAN single point with Bader charges (4 atoms, 7×7×7 k-mesh): 6 s on 4 vCPUs (AMD EPYC)."]}}